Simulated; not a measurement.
{"formula": "Ag2HgGeS4", "space_group": "I-42m", "property": "point defect", "of": {"defect": "Ag on Hg's site"}, "method": {"name": "HSE06 supercell at one k-point, with the atoms held where r²SCAN left them after a search in PBEsol, and corrected for its size", "program": "VASP 6.6.1, with our DFT code for the band gap and the permittivities, and pydefect 0.10.1 for the correction"}, "notes": ["Charges from +3 to −3 were calculated, in a supercell of 48 atoms whose images lie 10.6 Å apart. There, at one mean-value k-point, away from Γ, VASP relaxed 23 defect structures with PBEsol, and then, with r²SCAN, the best at each charge that the defect held. A relaxation stops, often at its first step in the second functional, once it is predicted to gain under 4 meV more in the first or 8 meV in the second, and that gain is counted. One that runs out of steps may have up to 50 meV left. The size correction (after Kumagai and Oba) uses a static permittivity of 10.2 to 15.4 by axis, from our DFT code's perturbation theory with r²SCAN. That functional gives this crystal a direct gap of only 0.55 eV, so the permittivity is a rough one, from a coarse k-mesh that avoids the points of high symmetry.", "Where Ag has a partly filled d or f shell, its levels are less sure, since its structures and spins come from semilocal functionals, and a hybrid too can misplace such a shell.", "Only the nearest neighbours are listed, so longer bonds may be left out.", "The remaining notes are on the crystal's structure and ground state.", "r²SCAN puts Cu's and Ag's filled d levels too high, so such a compound's gap is typically 0.6 to 1.1 eV too narrow, and can close."], "caution": "Some of these results are doubtful; see the notes after them.", "structure": {"cell": {"a": 5.627, "c": 11.701}, "sites": [["Ag", "4d", 0, 0.5, 0.25], ["Hg", "2a", 0, 0, 0], ["Ge", "2b", 0, 0, 0.5], ["S", "8i", 0.2232, 0.2232, 0.3837]], "relaxed_in": "r²SCAN", "starting_structure": "a calculated one from the Alexandria database"}, "values": {"host_band_gap_eV": 1.23, "stable_charges": [0, -1], "transition_levels": [{"charges": "0/-1", "above_valence_band_eV": null, "below_conduction_band_eV": null}]}, "ground_state": {"method": "r²SCAN", "program": "our DFT code", "energy_above_hull_meV_per_atom": 11, "magnetic_order": "none"}, "notes_on_the_results": {"notes": ["VASP then ran HSE06 on four of the defect's structures and on the perfect cell, with the atoms held. Those are the states that were stable in r²SCAN or might become so, with any other spin that lay lowest in PBEsol but that neither of the two could hold, and the hybrid hasn't tested any other charge. The valence-band top is the perfect cell's highest level, moved by r²SCAN's step from its k-point to the true top, and the gap of 1.2 eV is HSE06's by our DFT code. These values leave out spin–orbit coupling, which narrows the ground state's gap by 0.03 eV.", "A carrier is widely spread in the hybrid. In so small a cell its exchange with itself and the size correction then make its level too deep, so that isn't settled. In our tests such acceptors came out 0.15 to 0.35 eV deeper than measured.", "As the Fermi level rises through the gap, the defect's charge goes from 0 to −1. (0/−1) isn't settled, and came out 0.21 eV above the valence-band top and 1.02 eV below the conduction-band bottom. No positive state was found to be stable in the gap (though the crossing (+1/0) lies only 0.20 eV inside the valence band).", "Counting from the valence-band top, the study from r²SCAN's energies, in the same gap, has (0/−1) shallow, about 0.048 eV from the valence-band top by a hydrogen-like model.", "At a charge of −1, it has 4 S at 2.55 Å, where Hg had 4 S at 2.59 Å. At a charge of 0, with one unpaired electron, it has 4 S at 2.54 Å, where Hg had 4 S at 2.59 Å.", "At a charge of 0 a carrier has a wide orbital, which in so small a cell gains up to 0.12 eV too much by exchange with itself, so it may be bound that much less.", "The remaining notes are on the crystal's structure and ground state.", "The crystal lies 11 meV per atom above another structure of this formula, one from the Materials Project in space group Pc."], "on_the_method": {"known_error": "This sort of defect wasn't checked systematically, but donors' levels deeper than 0.1 eV were 0.3 eV from measured ones on average, and anion vacancies' 0.5 eV."}}, "run_times": {"this_property": ["Our DFT code, HSE06 single point with band energies (8 atoms, 75 k-points, bands at 3 k-points): 53 s on 16 vCPUs (AMD EPYC).", "Our DFT code, r²SCAN single point with band energies (8 atoms, 5×5×5 k-mesh, bands at 4 k-points): 11 s on 4 vCPUs (AMD EPYC).", "Our DFT code, r²SCAN DFPT permittivity and Born charges with their ground state (8 atoms, 75 k-points): 4.5 min on 4 vCPUs (AMD EPYC).", "Our DFT code, r²SCAN DFPT Γ-point phonons with their ground state (8 atoms, 75 k-points): 8.2 min on 16 vCPUs (AMD EPYC).", "pydefect, finite-size charge corrections, 26 runs: 2 to 3 s each on 4 vCPUs (AMD EPYC), summing to 56 s.", "Its runs, timed or not, include those on the perfect crystal, and the semilocal search for the defect's structures."]}}